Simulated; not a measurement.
{"formula": "Tl5USe5", "space_group": "C2/m", "property": "Bader charges", "method": {"name": "r²SCAN+rVV10, with Bader's analysis of the density", "program": "our DFT code", "known_error": "In our tests on over 100 crystals, our DFT code's and VASP's mean charges of an element differed by 0.01 e in the median, and by about 0.3 e at most, in perchlorates, where our DFT code's match a calculation with all the electrons."}, "notes": ["Sites are numbered by element in the order of the structure's list, and are given only where an element's atoms differ by 0.05 e or more.", "A Bader charge is not an oxidation state: in a salt it's usually smaller, and in an alloy it also counts how the atoms share the space.", "Our own script averages the atoms' charges, and gives any maximum of the density on a bond between two like atoms of a non-metal or metalloid to those atoms.", "The values leave out spin–orbit coupling.", "The remaining notes are on the crystal's structure and ground state.", "A partly filled 5f shell has several states in r²SCAN, and a calculation can end in one that is up to 0.1 eV per atom above the lowest, with another gap and another ranking of the magnetic orders.", "The ground state's moments on uranium are the spins alone, without the orbital moments that spin–orbit coupling brings. The real moments on uranium, and their order, may be quite different, or they may vanish.", "r²SCAN puts the filled 5f levels of uranium too high and the empty ones too low, so the real gap may be much wider than r²SCAN's.", "r²SCAN+rVV10 can choose the wrong magnetic order, or give one to a crystal that really has none."], "caution": "The crystal's structure or ground state is in some doubt; see the notes after the results.", "structure": {"cell": {"a": 14.004, "b": 5.972, "c": 9.088, "beta": 113.91}, "sites": [["Tl", "2a", 0, 0, 0], ["Tl", "4i", 0.2958, 0, 0.1931], ["Tl", "4i", 0.3575, 0, 0.712], ["U", "2c", 0, 0, 0.5], ["Se", "2d", 0, 0.5, 0.5], ["Se", "4i", 0.1416, 0, 0.8067], ["Se", "4i", 0.159, 0, 0.3995]], "relaxed_in": "r²SCAN+rVV10", "starting_structure": "a calculated one from the Alexandria database"}, "values": {"mean_charges_e": {"Tl": 0.51, "U": 1.96, "Se": -0.91}, "charges_of_unlike_sites_e": {"Se1": -0.99, "Se2": -0.89, "Se3": -0.89}, "mean_basin_volumes_Å3": {"Tl": 33.3, "U": 20.5, "Se": 32.1}}, "ground_state": {"method": "r²SCAN+rVV10", "program": "our DFT code", "energy_above_hull_meV_per_atom": 69, "magnetic_order": "antiferromagnetic"}, "notes_on_the_results": {"notes": ["The remaining notes are on the crystal's structure and ground state.", "The ground state's band edges weren't searched for again with spin–orbit coupling, so its gap with that may be too wide."]}, "run_times": {"this_property": ["Our DFT code, r²SCAN+rVV10 single point with Bader charges (22 atoms, 72 k-points, spin-polarised): 3.3 min on 16 vCPUs (Intel Xeon)."]}}